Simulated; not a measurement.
{"title": "F₂ breaking its F–F bond, on bare α-MoO₃(010)", "sort": "an etchant's dissociation", "process": "chemical etching, by neutral molecules or atoms in a vacuum, with no ions, light or solvent", "equation": "the surface + F₂(g) → F (near the surface, with no covalent bond to it) + F (on 1 Mo)", "notation": "A star marks an atom that is bound to the rest of the solid, a dot a dangling bond, and (g) one molecule or atom in the gas.", "surface": "bare α-MoO₃(010).", "molecules": ["F₂, fluorine"], "series": [{"series": "A molecule breaks one of its bonds on a bare surface (the surface: bare α-MoO₃(010))", "what_changes": "the etchant", "here": "F₂"}, {"series": "A molecule breaks one of its bonds on a bare surface (the etchant: F₂)", "what_changes": "the surface and its site", "here": "bare α-MoO₃(010)"}], "method": {"slab": "The slab was cut from the bulk crystal, with one double layer of octahedra, of which the lower Mo and two in three of their O are held. For this record DFT relaxed all but the 27 held atoms of the slab's 72 (Mo₁₈O₅₄), in a periodic cell of 11.04 by 11.71 Å at 90° (1.29 nm²) that is 20 Å high.", "dft": "Plane-wave PAW DFT, with a cutoff of 570 eV (around which the plane waves fade out), a 2×2 mesh of k-points shifted from Γ by 0.5 and 0.5 of a step, Gaussian smearing of 0.01 eV and a dipole correction. Each gas is one molecule in a box, at the same cutoff. Structures were converged on r²SCAN+rVV10's own forces, to 0.03 eV/Å unless a doubt says otherwise, by our optimiser, in which a learned potential only chooses the next point. Each energy is then a single point with a search for lower electronic states, magnetic ones included. The values in HSE06-D3(BJ), rev-vdW-DF2, RPBE and ωB97M-V are such single points on r²SCAN+rVV10's structures, and not those methods' own minima or saddles. RPBE has no dispersion term, so can put a state that dispersion binds, as it does a large adsorbed molecule, far too high.", "search": "Paths were searched with the potential PET-MAD (PET-MAD-S 1.6, learned from r²SCAN without spin), with D3(BJ) added. From 6 choices of reacting atoms it relaxed 112 poses with the bonds half made, tried to climb from 20 of them to saddles, and drove the bonds from 10 other starts, and found 5 paths, repeats included. 2 of the lowest paths were then tried in DFT. The record gives one that runs downhill from the gas if there is one, and otherwise the lowest, preferring those without side reactions. Each saddle has a negative curvature in DFT, and was followed down on both sides. A lower path, or another reaction altogether, may exist. Any barrier between the gas and the path's start wasn't searched for in DFT. Beside those counts, a second search from 40 new starts, with another learned potential, offered DFT two further paths. The lowest product was sought from poses of the whole gas, and then by 350 relaxations in another learned potential, with the fragments set down at random sites or as in like cases' products. DFT relaxed 4 of the forms that those searches gave. The times that are listed leave out those searches' runs on the potentials.", "zero_point_terms": "They are harmonic, from the vibrations of 6 atoms at and around the reacting bonds, with all the others held.", "warnings": "The optimiser's points go through the program's interface for dynamics, which can warn of a trajectory's energy whenever the search jumps to an unrelated structure. A real change of electronic state at a given structure shows against its single point, and is then listed as a doubt."}, "known_errors": ["This sort of step hasn't been checked against measurements. Where 17 saddles from the same search were set against experiments, mostly for small molecules on silicon and metals, r²SCAN+rVV10's energy from the gas was off by 0.38 eV on average (70% of their mean size), and too low in 16.", "In a random 44 steps with a whole barrier, a harder search from another seed moved that by a mean 0.04 eV (3%), and lowered no highest saddle by over 0.05 eV, but in two it found only a barrier 0.3 or 0.5 eV (5 or 48%) higher. Of eight with a partial or stray path, it lowered one by 1.05 eV (75% of those barriers' mean). Of 11 with no barrier, it gave a saddle in one. ", "Energies are electronic ones, extrapolated to no smearing, with no zero-point, thermal or entropy terms and no spin–orbit coupling. They hold for this slab and coverage, and the slab's size wasn't varied for this case.", "The usual search tries only some starts, at nearby pairs of sites, so for a dissociation it can miss a much easier route, such as an attack from another side or by a farther atom."], "doubts": ["The face's indices are those of the setting Pbnm. The slab is one sheet, which is too thin for a step that removes Mo.", "Some of these results are doubtful; see the notes after them."], "reacting_bonds": {"mechanism_searched": "One F–F bond parts. The halves were drawn towards open atoms of the surface, but are free to end anywhere, or to part further.", "site_and_mechanism": "with F drawn to O and F to O", "bonds_to_break": ["F73–F74"], "pairs_that_the_search_drew_together": ["O64–F73", "O67–F74"]}, "outcome": "One saddle was found on the path. The lowest product found is F (on 1 Mo) + F (on 1 O).", "values": [{"quantity": "barrier", "definition": "The energy of the saddle less that of the path's start.", "eV": {"r²SCAN+rVV10": 0.72, "HSE06-D3(BJ)": 1.37, "rev-vdW-DF2": 0.66, "RPBE": 1.15, "ωB97M-V": 1.51}, "agreement": "The slab's 4 methods with dispersion span 0.85 eV, or 118% of r²SCAN+rVV10's value.", "zero_point_term_to_add_eV": {"r²SCAN+rVV10": -0.02}}, {"quantity": "saddle's energy from the gas", "definition": "The energy of the saddle less that of the reactants apart. It's negative where the saddle lies below the gas's level.", "eV": {"r²SCAN+rVV10": 0.58, "HSE06-D3(BJ)": 1.32, "rev-vdW-DF2": 0.57, "RPBE": 1.27, "ωB97M-V": 1.42}, "agreement": "The slab's 4 methods with dispersion agree on the sign, and span 0.85 eV, or 147% of r²SCAN+rVV10's value. RPBE, without dispersion, has the same sign as r²SCAN+rVV10.", "zero_point_term_to_add_eV": {"r²SCAN+rVV10": 0.0}}, {"quantity": "reverse barrier", "definition": "The energy of the saddle less that of the path's end.", "eV": {"r²SCAN+rVV10": 0.31, "HSE06-D3(BJ)": 0.5, "rev-vdW-DF2": -0.14, "RPBE": -0.05, "ωB97M-V": 0.51}, "agreement": "The slab's 4 methods with dispersion disagree on the sign, and span 0.65 eV, or 210% of r²SCAN+rVV10's value. RPBE, without dispersion, has the opposite sign to r²SCAN+rVV10.", "zero_point_term_to_add_eV": {"r²SCAN+rVV10": -0.01}}, {"quantity": "largest rise", "definition": "Each method's own largest rise from one state to a later one, between the reactants and the products, among the states that it calculated. In r²SCAN+rVV10 it's from the path's start to the saddle.", "eV": {"r²SCAN+rVV10": 0.72, "HSE06-D3(BJ)": 1.37, "rev-vdW-DF2": 0.8, "RPBE": 1.32, "ωB97M-V": 1.51}, "agreement": "The slab's 4 methods with dispersion span 0.79 eV, or 110% of r²SCAN+rVV10's value.", "zero_point_term_to_add_eV": {"r²SCAN+rVV10": -0.02}}, {"quantity": "adsorption energy", "definition": "The energy of the path's start less that of the reactants apart. It's negative where the gas binds, before it reacts. Only places near the reacting sites were searched.", "eV": {"r²SCAN+rVV10": -0.14, "HSE06-D3(BJ)": -0.05, "rev-vdW-DF2": -0.09, "RPBE": 0.12, "ωB97M-V": -0.09}, "agreement": "The slab's 4 methods with dispersion agree on the sign, and span 0.09 eV, or 64% of r²SCAN+rVV10's value. RPBE, without dispersion, has the opposite sign to r²SCAN+rVV10.", "zero_point_term_to_add_eV": {"r²SCAN+rVV10": 0.02}}, {"quantity": "reaction energy", "definition": "The energy of the path's end less that of the reactants apart. It's negative where the step releases energy. The product is the minimum in which this path ends, and may not be the lowest.", "eV": {"r²SCAN+rVV10": 0.27, "HSE06-D3(BJ)": 0.82, "rev-vdW-DF2": 0.71, "RPBE": 1.32, "ωB97M-V": 0.91}, "agreement": "The slab's 4 methods with dispersion agree on the sign, and span 0.64 eV, or 237% of r²SCAN+rVV10's value. RPBE, without dispersion, has the same sign as r²SCAN+rVV10.", "zero_point_term_to_add_eV": {"r²SCAN+rVV10": 0.0}}, {"quantity": "reaction energy to the lowest product found", "definition": "The energy of the same bond's splitting, to the lowest product of a separate search over sites and conformers, which a learned potential proposed and DFT relaxed. No path to that product was calculated. This case's series take this value. In it F73 is bonded to Mo55; F74 is bonded to O64.", "eV": {"r²SCAN+rVV10": -1.15, "HSE06-D3(BJ)": -0.7, "rev-vdW-DF2": -1.0, "RPBE": -0.31, "ωB97M-V": -0.72}, "agreement": "The slab's 4 methods with dispersion agree on the sign, and span 0.45 eV, or 39% of r²SCAN+rVV10's value. RPBE, without dispersion, has the same sign as r²SCAN+rVV10."}], "rate_constants": {"about": "log₁₀ of rates in s⁻¹ over one saddle at one site, by harmonic transition-state theory. Each takes its method's energies, and r²SCAN+rVV10's quantum vibrations of the atoms that the zero-point terms cover, with those under 50 cm⁻¹ raised to that. The spread is that of the methods with dispersion. It isn't the whole error, since tunnelling, other paths, anharmonic motion and the other atoms' entropy are left out. None is given where a barrier is too low for the theory, or from a molecule that the method binds by under 3kT. They haven't been checked against measurements, and aren't rates of growth or etching.", "tables": [{"of": "From the gas over the saddle. It's for a free site and an ideal gas at 1 Torr, and holds while adsorbed molecules mostly desorb again. None is given where they would mostly fill the site.", "rates": [{"celsius": 25, "log10_per_second": {"r²SCAN+rVV10": -7.7, "HSE06-D3(BJ)": -20.2, "rev-vdW-DF2": -7.6, "RPBE": -19.4, "ωB97M-V": -21.9}, "spread_in_decades": 14.3}, {"celsius": 250, "log10_per_second": {"r²SCAN+rVV10": -3.3, "HSE06-D3(BJ)": -10.5, "rev-vdW-DF2": -3.3, "RPBE": -10.0, "ωB97M-V": -11.4}, "spread_in_decades": 8.1}, {"celsius": 600, "log10_per_second": {"r²SCAN+rVV10": -0.9, "HSE06-D3(BJ)": -5.1, "rev-vdW-DF2": -0.8, "RPBE": -4.9, "ωB97M-V": -5.7}, "spread_in_decades": 4.9}]}, {"of": "From the path's start over the saddle. The molecule can desorb instead, so this doesn't rank gases by how readily they react.", "rates": [{"celsius": 25, "log10_per_second": {"r²SCAN+rVV10": -0.7, "HSE06-D3(BJ)": null, "rev-vdW-DF2": null, "RPBE": null, "ωB97M-V": null}}]}, {"of": "Backwards from the path's end over the saddle.", "rates": [{"celsius": 25, "log10_per_second": {"r²SCAN+rVV10": 7.2, "HSE06-D3(BJ)": 4.0, "rev-vdW-DF2": null, "RPBE": null, "ωB97M-V": 3.9}}, {"celsius": 250, "log10_per_second": {"r²SCAN+rVV10": 9.4, "HSE06-D3(BJ)": 7.7, "rev-vdW-DF2": null, "RPBE": null, "ωB97M-V": 7.6}}, {"celsius": 600, "log10_per_second": {"r²SCAN+rVV10": 10.7, "HSE06-D3(BJ)": 9.6, "rev-vdW-DF2": null, "RPBE": null, "ωB97M-V": 9.5}}]}]}, "notes": ["HSE06-D3(BJ)'s values are less sure, since the program warned of the surface before the step, the path's start, the saddle and the path's end (dispersion reference change).", "D3's coefficients for Mo switch near these structures, by a step of about 0.15 eV for each such atom, so HSE06-D3(BJ)'s values, and any that build on them, are less sure."], "states": {"about": "All of these are r²SCAN+rVV10's, unless a key names another method. An atom's number is its place in the cell, and a bonded neighbour is any atom within about 1.3 times the sum of the covalent radii, which at a saddle can be a mere contact. Energies count from the surface before the step, with any arriving gas far away. An imaginary wavenumber is from DFT's curvature along a direction that the optimiser's model gave, so its size is a lower limit. Atoms' moments are Hirshfeld's. A slab's gap and edges are those of the whole thin slab at its k-points, surface states and underside included, so they aren't the material's own. Those points omit Γ, so they can overstate even the slab's gap, and serve only to compare states. Where a molecule has no bound empty level, its LUMO is a state of its box. The dipole is the whole cell's, and is positive where its positive end is on top.", "in_order": [{"state": "the surface before the step", "is": "a minimum", "bonded_neighbours_Å": {"O64": "Mo55 1.67", "O67": "Mo58 1.67"}, "bader_charges_e": {"O64": -0.7, "O67": -0.7}, "gap_eV": {"r²SCAN+rVV10": 2.61, "HSE06-D3(BJ)": 3.59}, "band_edges_from_the_vacuum_eV": {"r²SCAN+rVV10": {"highest_filled": -9.01, "lowest_empty": -6.4}, "HSE06-D3(BJ)": {"highest_filled": -9.74, "lowest_empty": -6.15}}, "dipole_e_Å": 0.0}, {"state": "the arriving gas", "is": "a molecule of F₂", "lengths_Å": {"F73–F74": 1.4}, "bonded_neighbours_Å": {"F73": "F74 1.40", "F74": "F73 1.40"}, "bader_charges_e": {"F73": 0.0, "F74": 0.0}, "homo_lumo_gap_eV": {"r²SCAN+rVV10": 4.73, "HSE06-D3(BJ)": 7.19}}, {"state": "the path's start", "is": "a minimum", "energy_eV": -0.14, "lengths_Å": {"F73–F74": 1.4, "O64–F73": 3.61, "O67–F74": 2.5}, "bonded_neighbours_Å": {"O64": "Mo55 1.67", "O67": "Mo58 1.67", "F73": "F74 1.40", "F74": "F73 1.40"}, "bader_charges_e": {"O64": -0.7, "O67": -0.7, "F73": 0.0, "F74": -0.02, "sum over the atoms from the gas": -0.02}, "gap_eV": {"r²SCAN+rVV10": 2.61, "HSE06-D3(BJ)": 3.59}, "dipole_e_Å": 0.0}, {"state": "the saddle", "is": "a saddle", "energy_eV": 0.58, "lengths_Å": {"F73–F74": 1.71, "O64–F73": 2.74, "O67–F74": 1.93}, "imaginary_wavenumber_per_cm": 314, "bonded_neighbours_Å": {"O64": "Mo55 1.66", "O67": "Mo58 1.77", "F73": "none", "F74": "Mo58 2.18"}, "bader_charges_e": {"O64": -0.67, "O67": -0.54, "F73": -0.2, "F74": -0.25, "sum over the atoms from the gas": -0.45}, "moments_muB": {"cell": 0.0, "F73": 0.47, "O67": -0.43}, "gap_eV": {"r²SCAN+rVV10": 1.76, "HSE06-D3(BJ)": 3.09}, "dipole_e_Å": -0.14, "other_bonds_since_the_reactants": "Mo58–F74 formed"}, {"state": "the path's end", "is": "a minimum", "energy_eV": 0.27, "lengths_Å": {"F73–F74": 2.69, "O64–F73": 2.87, "O67–F74": 2.12}, "bonded_neighbours_Å": {"O64": "Mo55 1.66", "O67": "Mo58 1.85", "F73": "none", "F74": "Mo58 1.90"}, "bader_charges_e": {"O64": -0.67, "O67": -0.47, "F73": -0.16, "F74": -0.53, "sum over the atoms from the gas": -0.7}, "moments_muB": {"cell": 0.0, "O67": -0.83, "F73": 0.8, "O65": 0.13, "F74": -0.11}, "gap_eV": {"r²SCAN+rVV10": 1.62, "HSE06-D3(BJ)": 3.03}, "dipole_e_Å": -0.15, "other_bonds_since_the_reactants": "Mo58–F74 formed"}]}, "structures": {"about": "Positions in Å of the reacting groups and the atoms that hold them, with the vacuum along +z. The minima and saddles are r²SCAN+rVV10's. The slab is periodic in its plane, so two bonded atoms may be printed a cell apart.", "the path's start": "Mo55 0.91 0.29 10.57; Mo58 4.60 0.29 10.56; O64 0.90 0.12 12.22; O67 4.62 0.09 12.22; F73 2.50 2.71 14.18; F74 3.23 1.73 13.49", "the saddle": "Mo55 0.88 0.29 10.57; Mo58 4.59 0.30 10.55; O64 0.75 0.09 12.22; O67 5.21 -0.14 12.14; F73 2.47 2.20 12.54; F74 3.64 0.96 12.39", "the path's end": "Mo55 0.93 0.30 10.53; Mo58 4.61 0.26 10.58; O64 0.86 0.10 12.18; O67 5.69 0.05 12.08; F73 2.30 2.53 12.68; F74 3.58 0.21 12.18"}, "notes_on_the_results": {"doubts": ["The program warned of the lowest product in HSE06-D3(BJ) (dispersion reference change)."]}, "run_times": ["search for the step's paths with the learned potential PET-MAD and D3(BJ) (74 atoms): 2,238 s on 16 vCPUs (Intel Xeon).", "starts for a second search with the learned potential PET-MAD and D3(BJ) (74 atoms): 227 s on 8 vCPUs (Intel Xeon).", "searches for saddles and their ends with a learned potential, and not DFT (74 atoms): 61 s on one shared H100.", "single points on a second search's paths with the learned potential PET-MAD and D3(BJ) (74 atoms): 56 s on 4 vCPUs (AMD EPYC).", "r²SCAN+rVV10 relaxation, with the learned potential PET-MAD choosing the steps, 8 runs (72 to 74 atoms): 83 to 617 s each on 16 vCPUs (AMD EPYC, AMD EPYC 9755, Intel Xeon, Intel Xeon 6975P-C).", "r²SCAN+rVV10 single point, with a search for lower electronic states, 15 runs (72 to 74 atoms): 169 to 764 s each on 16 vCPUs (AMD EPYC, AMD EPYC 9755, Intel Xeon, Intel Xeon 6975P-C).", "r²SCAN+rVV10 relaxation of a molecule in the DFT code, with the learned potential PET-MAD choosing the steps (2 atoms): 16 s on 8 vCPUs (AMD EPYC).", "r²SCAN+rVV10 single point of a molecule in the DFT code, with a search for lower electronic states (2 atoms): 18 s on 8 vCPUs (AMD EPYC).", "r²SCAN+rVV10 search for saddles and their ends in the DFT code, with the learned potential PET-MAD choosing the steps, 2 runs (74 atoms): 14,233 to 44,698 s each on 16 vCPUs (AMD EPYC 9755, Intel Xeon).", "rev-vdW-DF2 single point, with a search for lower electronic states, 2 runs (72 to 74 atoms): 60 to 78 s each on 16 vCPUs (AMD EPYC, Intel Xeon 6975P-C).", "RPBE single point, with a search for lower electronic states, 2 runs (72 to 74 atoms): 46 to 100 s each on 16 vCPUs (AMD EPYC, AMD EPYC 9755).", "HSE06-D3(BJ) single point, with a search for lower electronic states, 2 runs (72 to 74 atoms): 22 to 23 s each on one H100.", "ωB97M-V single point, with a search for lower electronic states, 2 runs (72 to 74 atoms): 50 to 62 s each on one H100.", "rev-vdW-DF2 single point of a molecule in the DFT code, with a search for lower electronic states (2 atoms): 8 s on 8 vCPUs (AMD EPYC).", "RPBE single point of a molecule in the DFT code, with a search for lower electronic states (2 atoms): 5 s on 8 vCPUs (AMD EPYC).", "HSE06-D3(BJ) single point of a molecule in the DFT code, with a search for lower electronic states (2 atoms): 14 s on 8 vCPUs (AMD EPYC).", "ωB97M-V single point of a molecule in the DFT code, with a search for lower electronic states (2 atoms): 33 s on 8 vCPUs (AMD EPYC).", "rev-vdW-DF2 single points on 3 structures in the DFT code, with a search for lower electronic states (74 atoms): 1,543 s on 16 vCPUs (Intel Xeon).", "RPBE single points on 3 structures in the DFT code, with a search for lower electronic states (74 atoms): 1,351 s on 16 vCPUs (Intel Xeon).", "HSE06-D3(BJ) single points on 3 structures in the DFT code, with a search for lower electronic states (74 atoms): 71 s on one H100.", "ωB97M-V single points on 3 structures in the DFT code, with a search for lower electronic states (74 atoms): 157 s on one H100.", "r²SCAN+rVV10 force constants by finite differences in the DFT code, 4 runs (72 to 74 atoms): 221 to 2,479 s each on 16 vCPUs (AMD EPYC, Intel Xeon).", "r²SCAN+rVV10 force constants by finite differences in the DFT code (2 atoms): 20 s on 8 vCPUs (AMD EPYC)."]}